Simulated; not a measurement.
{"series": "Loss of Cl from AlClZ2 as a radical, in the gas", "what_changes": "the ligand Z, which stays", "about": "These values are gathered from the members' own records, and the series may have further members that aren't given here. A pair of members is compared in the methods that have both. The methods disagree on it if two put it in opposite orders, each by more than any stated margin, and it's otherwise too close to tell if one is within that margin. Signs are counted likewise. A percentage is null where the mean size is within the margin. Agreement between methods doesn't show that they're right.", "quantities": [{"quantity": "the reaction's enthalpy at 298 K, in kJ/mol", "methods_and_checks": ["Single points, in Gaussian bases, on PBE0-D3(BJ) structures, with shared vibrational and spin–orbit terms. CCSD(T) is in a triple-zeta basis, with MP2's correction to quadruple zeta. A member may never have been made. The check that follows covers only the members that are marked as within it. On 36 measured main-group bond enthalpies (nearly all to H, halogens or alkyls, and none of them to Ga or In), ωB97M-V is off by a mean of 10 kJ/mol (3.1%), and passes the marks that were set beforehand."], "members": [{"member": "AlH2Cl (Z = H)", "ωB97M-V": 510.0, "PBE0-D3(BJ)": 489.5, "r²SCAN-D4": 494.3, "ωB97M(2)": 502.4, "CCSD(T)": 497.7}, {"member": "AlMe2Cl (Z = Me)", "ωB97M-V": 522.2, "PBE0-D3(BJ)": 500.5, "r²SCAN-D4": 505.4, "ωB97M(2)": 514.1, "CCSD(T)": 509.1}, {"member": "AlEt2Cl (Z = Et)", "ωB97M-V": 522.2, "PBE0-D3(BJ)": 499.9, "r²SCAN-D4": 505.3, "ωB97M(2)": 513.9, "CCSD(T)": 508.6}, {"member": "AlF2Cl (Z = F)", "ωB97M-V": 491.7, "PBE0-D3(BJ)": 471.9, "r²SCAN-D4": 477.6, "ωB97M(2)": 477.9, "CCSD(T)": 482.6}, {"member": "AlCl3 (Z = Cl)", "ωB97M-V": 487.8, "PBE0-D3(BJ)": 468.3, "r²SCAN-D4": 473.1, "ωB97M(2)": 479.1, "CCSD(T)": 479.2}, {"member": "AlCl(NH2)2 (Z = NH2, amido)", "ωB97M-V": 522.1, "PBE0-D3(BJ)": 497.8, "r²SCAN-D4": 502.3, "ωB97M(2)": 508.3, "CCSD(T)": 505.9}, {"member": "AlCl(NMe2)2 (Z = NMe2, dimethylamido)", "ωB97M-V": 521.7, "PBE0-D3(BJ)": 496.8, "r²SCAN-D4": 498.1, "ωB97M(2)": 508.3, "CCSD(T)": 504.8}, {"member": "AlCl(OH)2 (Z = OH, hydroxo)", "ωB97M-V": 504.2, "PBE0-D3(BJ)": 483.2, "r²SCAN-D4": 487.0, "ωB97M(2)": 493.2, "CCSD(T)": 493.7}, {"member": "AlCl(OiPr)2 (Z = OiPr, isopropoxo)", "ωB97M-V": 510.6, "PBE0-D3(BJ)": 487.0, "r²SCAN-D4": 491.0, "ωB97M(2)": 495.7, "CCSD(T)": 495.8}], "agreement": {"margin": 4.0, "all methods": {"on_each_member's_sign": {"agree": 9, "disagree": 0}, "on_each_pair's_order": {"agree": 25, "disagree": 0, "too_close_to_tell": 11}}, "PBE0-D3(BJ) against ωB97M-V": {"on_each_member's_sign": {"agree": 9, "disagree": 0}, "on_each_pair's_order": {"agree": 27, "disagree": 0, "too_close_to_tell": 9}, "mean_difference": -22.0, "mean_absolute_difference_as_percent_of_the_mean_size": 4.3, "mean_absolute_difference_in_changes_between_members_as_percent_of_their_mean_size": 15.4}, "r²SCAN-D4 against ωB97M-V": {"on_each_member's_sign": {"agree": 9, "disagree": 0}, "on_each_pair's_order": {"agree": 26, "disagree": 0, "too_close_to_tell": 10}, "mean_difference": -17.6, "mean_absolute_difference_as_percent_of_the_mean_size": 3.4, "mean_absolute_difference_in_changes_between_members_as_percent_of_their_mean_size": 22.2}, "ωB97M(2) against ωB97M-V": {"on_each_member's_sign": {"agree": 9, "disagree": 0}, "on_each_pair's_order": {"agree": 27, "disagree": 0, "too_close_to_tell": 9}, "mean_difference": -11.1, "mean_absolute_difference_as_percent_of_the_mean_size": 2.2, "mean_absolute_difference_in_changes_between_members_as_percent_of_their_mean_size": 22.4}, "CCSD(T) against ωB97M-V": {"on_each_member's_sign": {"agree": 9, "disagree": 0}, "on_each_pair's_order": {"agree": 26, "disagree": 0, "too_close_to_tell": 10}, "mean_difference": -12.8, "mean_absolute_difference_as_percent_of_the_mean_size": 2.5, "mean_absolute_difference_in_changes_between_members_as_percent_of_their_mean_size": 23.3}}}, {"quantity": "the length of the bond that breaks, in Å", "methods_and_checks": ["Relaxed in PBE0-D3(BJ), in the DFT code. On 33 measured gas-phase bond lengths, PBE0-D3(BJ) is off by a mean of 0.009 Å (0.5%), and passes the marks that were set beforehand."], "members": [{"member": "AlH2Cl (Z = H)", "PBE0-D3(BJ)": 2.097}, {"member": "AlMe2Cl (Z = Me)", "PBE0-D3(BJ)": 2.114}, {"member": "AlEt2Cl (Z = Et)", "PBE0-D3(BJ)": 2.116}, {"member": "AlF2Cl (Z = F)", "PBE0-D3(BJ)": 2.06}, {"member": "AlCl3 (Z = Cl)", "PBE0-D3(BJ)": 2.068}, {"member": "AlCl(NH2)2 (Z = NH2, amido)", "PBE0-D3(BJ)": 2.097}, {"member": "AlCl(NMe2)2 (Z = NMe2, dimethylamido)", "PBE0-D3(BJ)": 2.104}, {"member": "AlCl(OH)2 (Z = OH, hydroxo)", "PBE0-D3(BJ)": 2.081}, {"member": "AlCl(OiPr)2 (Z = OiPr, isopropoxo)", "PBE0-D3(BJ)": 2.088}]}]}